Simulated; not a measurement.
{"series": "XPS lines: F in place of O, in a stack of orthorhombic Hf₀.₅Zr₀.₅O₂ between TiN(111) electrodes with 5.6 more O per nm², by its depth", "what_changes": "its depth. The atom with the hole differs too, as each member says", "about": "These values are gathered from the members' own records, and the series may have further members that aren't given here. A pair of members is compared in the methods that have both. The methods disagree on it if two put it in opposite orders, each by more than any stated margin, and it's otherwise too close to tell if one is within that margin. Signs are counted likewise. A percentage is null where the mean size is within the margin. Agreement between methods doesn't show that they're right.", "quantities": [{"quantity": "the added atom's F 1s binding energy from the Fermi level, in eV", "methods_and_checks": ["XPS binding energies by ΔSCF in VASP 6.6.1, with plane waves to 420 eV and PAW potentials, in the meta-GGA r²SCAN, the meta-GGA LAK and the GGA PBEsol, each self-consistent. A binding energy is the total energy with one core electron taken from one atom, less the ground state's, with the atoms held. The valence electrons relax about the hole. The hole is spherical and has no spin, and the other core electrons are frozen, so there are no multiplets, spin–orbit splittings, satellites or widths. The structures were relaxed beforehand in our DFT code's r²SCAN. The runs have the one k-point (¼, ¼, 0), 0.2 eV of Gaussian smearing and no spin. The electron goes to the Fermi level, so the cell stays neutral. The hole's periodic images are removed by this study's own model of a Gaussian charge between grounded plates, with the oxide's calculated optical permittivity. The metal's electrons screen the hole, partly on its own atom, whose gain is counted in the bands within about 1 eV of the Fermi level. Holes are made only in the metal and within about 5.5 Å of it, since in so small a cell a further one and its images can pull the oxide's conduction band down to the Fermi level. The defect has the lowest form that a search found near its site, from starts that were built by rule or proposed by learned potentials. It's named as it was built, and its bonds show what it became. Only a few of the added and near atoms have a hole. Most near ones were picked for a bond to an added atom or for the largest change of their potential in our DFT code, so they aren't typical. The Fermi level sets its charge. Its own images are removed by that model too, with the static permittivity and a charge that is fitted to the far atoms' levels. Each binding energy is calculated as a difference from the same line in a gas, and put on an absolute scale by the measured F 1s at 694.23 eV in HF (as given in Huang, J. Chem. Theory Comput., 20, 7990, 2024). A shift uses no measured value. Against measurements, this study's HSE06 values (r²SCAN's at metals) were off on average by 0.32 eV (28.4%) in 55 shifts of atoms at interfaces or defects (with the right sign in 50 of the 51 of 0.3 eV or more), 0.33 eV (12.1%) in 16 shifts between layers (with the right sign in 16 of the 16 of 0.3 eV or more) and 0.42 eV (42% of a typical shift of 1 eV) in 38 lines counted from another element's or from a metal's Fermi level. Our marks are 25% with nine right signs in ten for each of the first two groups, and 0.5 eV for the third. By those, the first misses. Without GeO₂'s values, whose miss led us to change Ge's PAW file, the first group was 0.29 eV (26.6%) off, and the first misses. 49 more measured values have no calculated one. A measured peak's assignment to a bonding is itself often inferred, and some were measured on another shell, as Ga's and Ge's 3d. As a test of the frozen core, HSE06's shifts between gas molecules were set against all-electron ΔSCF in PySCF: F 1s was, on average over 9 shifts, 0.05 eV (3%) off, mostly too large. Each value is one atom's, in one small model, and atoms of one bonding differ by a few tenths of an eV in a glass. The core is frozen but for the hole."], "members": [{"member": "F in place of O (built at O146), 2.0 Å into the orthorhombic Hf₀.₅Zr₀.₅O₂ from the electrode's outer plane at interface 1: F375, added, with bonds to two Hf and one Ti", "r²SCAN": 686.18, "LAK": 686.25, "PBEsol": 686.1}, {"member": "F in place of O (built at O351), 1.3 Å outside the electrode's outer plane at interface 2: F375, added, with bonds to three Ti and one Zr", "r²SCAN": 686.89, "LAK": 687.07, "PBEsol": 686.56}], "agreement": {"margin": 0.1, "all methods": {"on_each_member's_sign": {"agree": 2, "disagree": 0}, "on_each_pair's_order": {"agree": 1, "disagree": 0}}, "LAK against r²SCAN": {"on_each_member's_sign": {"agree": 2, "disagree": 0}, "on_each_pair's_order": {"agree": 1, "disagree": 0}, "mean_difference": 0.125, "mean_absolute_difference_as_percent_of_the_mean_size": 0.0, "mean_absolute_difference_in_changes_between_members_as_percent_of_their_mean_size": 15.5}, "PBEsol against r²SCAN": {"on_each_member's_sign": {"agree": 2, "disagree": 0}, "on_each_pair's_order": {"agree": 1, "disagree": 0}, "mean_difference": -0.205, "mean_absolute_difference_as_percent_of_the_mean_size": 0.0, "mean_absolute_difference_in_changes_between_members_as_percent_of_their_mean_size": 35.2}}}, {"quantity": "the change that the defect makes in an atom's Hf 4f binding energy, in eV", "methods_and_checks": ["XPS binding energies by ΔSCF in VASP 6.6.1, with plane waves to 420 eV and PAW potentials, in the meta-GGA r²SCAN, the meta-GGA LAK and the GGA PBEsol, each self-consistent. A binding energy is the total energy with one core electron taken from one atom, less the ground state's, with the atoms held. The valence electrons relax about the hole. The hole is spherical and has no spin, and the other core electrons are frozen, so there are no multiplets, spin–orbit splittings, satellites or widths. The structures were relaxed beforehand in our DFT code's r²SCAN. The runs have the one k-point (¼, ¼, 0), 0.2 eV of Gaussian smearing and no spin. The electron goes to the Fermi level, so the cell stays neutral. The hole's periodic images are removed by this study's own model of a Gaussian charge between grounded plates, with the oxide's calculated optical permittivity. The metal's electrons screen the hole, partly on its own atom, whose gain is counted in the bands within about 1 eV of the Fermi level. Holes are made only in the metal and within about 5.5 Å of it, since in so small a cell a further one and its images can pull the oxide's conduction band down to the Fermi level. The defect has the lowest form that a search found near its site, from starts that were built by rule or proposed by learned potentials. It's named as it was built, and its bonds show what it became. Only a few of the added and near atoms have a hole. Most near ones were picked for a bond to an added atom or for the largest change of their potential in our DFT code, so they aren't typical. The Fermi level sets its charge. Its own images are removed by that model too, with the static permittivity and a charge that is fitted to the far atoms' levels. Each binding energy is calculated as a difference from the same line in a gas. A shift uses no measured value. Against measurements, this study's HSE06 values (r²SCAN's at metals) were off on average by 0.32 eV (28.4%) in 55 shifts of atoms at interfaces or defects (with the right sign in 50 of the 51 of 0.3 eV or more), 0.33 eV (12.1%) in 16 shifts between layers (with the right sign in 16 of the 16 of 0.3 eV or more) and 0.42 eV (42% of a typical shift of 1 eV) in 38 lines counted from another element's or from a metal's Fermi level. Our marks are 25% with nine right signs in ten for each of the first two groups, and 0.5 eV for the third. By those, the first misses. Without GeO₂'s values, whose miss led us to change Ge's PAW file, the first group was 0.29 eV (26.6%) off, and the first misses. 49 more measured values have no calculated one. A measured peak's assignment to a bonding is itself often inferred, and some were measured on another shell, as Ga's and Ge's 3d. As a test of the frozen core, HSE06's shifts between gas molecules were set against all-electron ΔSCF in PySCF: Hf 4f was, on average over 3 shifts, 0.29 eV (21%) too large. Each value is one atom's, in one small model, and atoms of one bonding differ by a few tenths of an eV in a glass. The core is frozen but for the hole."], "members": [{"member": "F in place of O (built at O146), 2.0 Å into the orthorhombic Hf₀.₅Zr₀.₅O₂ from the electrode's outer plane at interface 1: Hf157, bonded to the added F, with bonds to five O and one F", "note": "In r²SCAN, LAK and PBEsol the hole on Hf157 with the defect takes much of an electron from the metal, so its line is a well-screened state's, up to about 1 eV under the poorly screened one. In r²SCAN, LAK and PBEsol the hole on Hf157 in the clean stack takes much of an electron from the metal, so its line is a well-screened state's, up to about 1 eV under the poorly screened one.", "r²SCAN": -0.41, "LAK": -0.42, "PBEsol": -0.34}, {"member": "F in place of O (built at O172), 3.8 Å into the orthorhombic Hf₀.₅Zr₀.₅O₂ from the electrode's outer plane at interface 1: Hf159, bonded to the added F, with bonds to six O and one F", "note": "In r²SCAN, LAK and PBEsol the hole on Hf159 with the defect takes much of an electron from the metal, so its line is a well-screened state's, up to about 1 eV under the poorly screened one. In r²SCAN, LAK and PBEsol the hole on Hf159 in the clean stack takes much of an electron from the metal, so its line is a well-screened state's, up to about 1 eV under the poorly screened one.", "r²SCAN": -0.08, "LAK": -0.09, "PBEsol": -0.03}], "agreement": {"margin": 0.1, "all methods": {"on_each_member's_sign": {"agree": 1, "disagree": 0, "too_close_to_tell": 1}, "on_each_pair's_order": {"agree": 1, "disagree": 0}}, "LAK against r²SCAN": {"on_each_member's_sign": {"agree": 1, "disagree": 0, "too_close_to_tell": 1}, "on_each_pair's_order": {"agree": 1, "disagree": 0}, "mean_difference": -0.01, "mean_absolute_difference_as_percent_of_the_mean_size": 4.1, "mean_absolute_difference_in_changes_between_members_as_percent_of_their_mean_size": 0.0}, "PBEsol against r²SCAN": {"on_each_member's_sign": {"agree": 1, "disagree": 0, "too_close_to_tell": 1}, "on_each_pair's_order": {"agree": 1, "disagree": 0}, "mean_difference": 0.06, "mean_absolute_difference_as_percent_of_the_mean_size": 24.5, "mean_absolute_difference_in_changes_between_members_as_percent_of_their_mean_size": 6.1}}}, {"quantity": "the change that the defect makes in an atom's O 1s binding energy, in eV", "methods_and_checks": ["XPS binding energies by ΔSCF in VASP 6.6.1, with plane waves to 420 eV and PAW potentials, in the meta-GGA r²SCAN, the meta-GGA LAK and the GGA PBEsol, each self-consistent. A binding energy is the total energy with one core electron taken from one atom, less the ground state's, with the atoms held. The valence electrons relax about the hole. The hole is spherical and has no spin, and the other core electrons are frozen, so there are no multiplets, spin–orbit splittings, satellites or widths. The structures were relaxed beforehand in our DFT code's r²SCAN. The runs have the one k-point (¼, ¼, 0), 0.2 eV of Gaussian smearing and no spin. The electron goes to the Fermi level, so the cell stays neutral. The hole's periodic images are removed by this study's own model of a Gaussian charge between grounded plates, with the oxide's calculated optical permittivity. The metal's electrons screen the hole, partly on its own atom, whose gain is counted in the bands within about 1 eV of the Fermi level. Holes are made only in the metal and within about 5.5 Å of it, since in so small a cell a further one and its images can pull the oxide's conduction band down to the Fermi level. The defect has the lowest form that a search found near its site, from starts that were built by rule or proposed by learned potentials. It's named as it was built, and its bonds show what it became. Only a few of the added and near atoms have a hole. Most near ones were picked for a bond to an added atom or for the largest change of their potential in our DFT code, so they aren't typical. The Fermi level sets its charge. Its own images are removed by that model too, with the static permittivity and a charge that is fitted to the far atoms' levels. Each binding energy is calculated as a difference from the same line in a gas, and put on an absolute scale by the measured O 1s at 539.9 eV in H₂O (as given in Huang, J. Chem. Theory Comput., 20, 7990, 2024). A shift uses no measured value. Against measurements, this study's HSE06 values (r²SCAN's at metals) were off on average by 0.32 eV (28.4%) in 55 shifts of atoms at interfaces or defects (with the right sign in 50 of the 51 of 0.3 eV or more), 0.33 eV (12.1%) in 16 shifts between layers (with the right sign in 16 of the 16 of 0.3 eV or more) and 0.42 eV (42% of a typical shift of 1 eV) in 38 lines counted from another element's or from a metal's Fermi level. Our marks are 25% with nine right signs in ten for each of the first two groups, and 0.5 eV for the third. By those, the first misses. Without GeO₂'s values, whose miss led us to change Ge's PAW file, the first group was 0.29 eV (26.6%) off, and the first misses. 49 more measured values have no calculated one. A measured peak's assignment to a bonding is itself often inferred, and some were measured on another shell, as Ga's and Ge's 3d. Of the shifts in the first two groups, O's 12 were 0.50 eV (32.1%) off. As a test of the frozen core, HSE06's shifts between gas molecules were set against all-electron ΔSCF in PySCF: O 1s was, on average over 15 shifts, 0.02 eV (1%) off. Each value is one atom's, in one small model, and atoms of one bonding differ by a few tenths of an eV in a glass. The core is frozen but for the hole."], "members": [{"member": "F in place of O (built at O146), 2.0 Å into the orthorhombic Hf₀.₅Zr₀.₅O₂ from the electrode's outer plane at interface 1: O148, 2.3 Å from the defect's centre, with bonds to three Ti and two Hf", "r²SCAN": -0.32, "LAK": -0.34, "PBEsol": -0.29}, {"member": "F in place of O (built at O172), 3.8 Å into the orthorhombic Hf₀.₅Zr₀.₅O₂ from the electrode's outer plane at interface 1: O150, 3.3 Å from the defect's centre, with bonds to three Ti and two Hf", "r²SCAN": 0.06, "LAK": 0.05, "PBEsol": 0.07}, {"member": "F in place of O (built at O351), 1.3 Å outside the electrode's outer plane at interface 2: O356, 2.9 Å from the defect's centre, with bonds to three Ti and two Zr", "r²SCAN": 0.13, "LAK": 0.12, "PBEsol": 0.12}], "agreement": {"margin": 0.1, "all methods": {"on_each_member's_sign": {"agree": 2, "disagree": 0, "too_close_to_tell": 1}, "on_each_pair's_order": {"agree": 2, "disagree": 0, "too_close_to_tell": 1}}, "LAK against r²SCAN": {"on_each_member's_sign": {"agree": 2, "disagree": 0, "too_close_to_tell": 1}, "on_each_pair's_order": {"agree": 2, "disagree": 0, "too_close_to_tell": 1}, "mean_difference": -0.0133, "mean_absolute_difference_as_percent_of_the_mean_size": 7.8, "mean_absolute_difference_in_changes_between_members_as_percent_of_their_mean_size": 2.2}, "PBEsol against r²SCAN": {"on_each_member's_sign": {"agree": 2, "disagree": 0, "too_close_to_tell": 1}, "on_each_pair's_order": {"agree": 2, "disagree": 0, "too_close_to_tell": 1}, "mean_difference": 0.01, "mean_absolute_difference_as_percent_of_the_mean_size": 9.8, "mean_absolute_difference_in_changes_between_members_as_percent_of_their_mean_size": 8.9}}}, {"quantity": "the change that the defect makes in an atom's Ti 2p binding energy, in eV", "methods_and_checks": ["XPS binding energies by ΔSCF in VASP 6.6.1, with plane waves to 420 eV and PAW potentials, in the meta-GGA r²SCAN, the meta-GGA LAK and the GGA PBEsol, each self-consistent. A binding energy is the total energy with one core electron taken from one atom, less the ground state's, with the atoms held. The valence electrons relax about the hole. The hole is spherical and has no spin, and the other core electrons are frozen, so there are no multiplets, spin–orbit splittings, satellites or widths. The structures were relaxed beforehand in our DFT code's r²SCAN. The runs have the one k-point (¼, ¼, 0), 0.2 eV of Gaussian smearing and no spin. The electron goes to the Fermi level, so the cell stays neutral. The hole's periodic images are removed by this study's own model of a Gaussian charge between grounded plates, with the oxide's calculated optical permittivity. The metal's electrons screen the hole, partly on its own atom, whose gain is counted in the bands within about 1 eV of the Fermi level. Holes are made only in the metal and within about 5.5 Å of it, since in so small a cell a further one and its images can pull the oxide's conduction band down to the Fermi level. The defect has the lowest form that a search found near its site, from starts that were built by rule or proposed by learned potentials. It's named as it was built, and its bonds show what it became. Only a few of the added and near atoms have a hole. Most near ones were picked for a bond to an added atom or for the largest change of their potential in our DFT code, so they aren't typical. The Fermi level sets its charge. Its own images are removed by that model too, with the static permittivity and a charge that is fitted to the far atoms' levels. Each binding energy is calculated as a difference from the same line in a gas, and put on an absolute scale by the measured Ti 2p₃/₂ at 465.4 eV in TiCl₄ (as given in Kahk, Faraday Discuss., 236, 364, 2022). A shift uses no measured value. Against measurements, this study's HSE06 values (r²SCAN's at metals) were off on average by 0.32 eV (28.4%) in 55 shifts of atoms at interfaces or defects (with the right sign in 50 of the 51 of 0.3 eV or more), 0.33 eV (12.1%) in 16 shifts between layers (with the right sign in 16 of the 16 of 0.3 eV or more) and 0.42 eV (42% of a typical shift of 1 eV) in 38 lines counted from another element's or from a metal's Fermi level. Our marks are 25% with nine right signs in ten for each of the first two groups, and 0.5 eV for the third. By those, the first misses. Without GeO₂'s values, whose miss led us to change Ge's PAW file, the first group was 0.29 eV (26.6%) off, and the first misses. 49 more measured values have no calculated one. A measured peak's assignment to a bonding is itself often inferred, and some were measured on another shell, as Ga's and Ge's 3d. As a test of the frozen core, HSE06's shifts between gas molecules were set against all-electron ΔSCF in PySCF: Ti 2p was, in one shift, 0.29 eV (7%) too large. Each value is one atom's, in one small model, and atoms of one bonding differ by a few tenths of an eV in a glass. The core is frozen but for the hole."], "members": [{"member": "F in place of O (built at O146), 2.0 Å into the orthorhombic Hf₀.₅Zr₀.₅O₂ from the electrode's outer plane at interface 1: Ti128, 3.5 Å from the defect's centre, with bonds to three N and two O", "r²SCAN": -0.2, "LAK": -0.16, "PBEsol": -0.24}, {"member": "F in place of O (built at O351), 1.3 Å outside the electrode's outer plane at interface 2: Ti11, bonded to the added F, with bonds to three N, two O and one F", "r²SCAN": -0.22, "LAK": -0.23, "PBEsol": -0.21}], "agreement": {"margin": 0.1, "all methods": {"on_each_member's_sign": {"agree": 2, "disagree": 0}, "on_each_pair's_order": {"agree": 0, "disagree": 0, "too_close_to_tell": 1}}, "LAK against r²SCAN": {"on_each_member's_sign": {"agree": 2, "disagree": 0}, "on_each_pair's_order": {"agree": 0, "disagree": 0, "too_close_to_tell": 1}, "mean_difference": 0.015, "mean_absolute_difference_as_percent_of_the_mean_size": 11.9, "mean_absolute_difference_in_changes_between_members_as_percent_of_their_mean_size": null}, "PBEsol against r²SCAN": {"on_each_member's_sign": {"agree": 2, "disagree": 0}, "on_each_pair's_order": {"agree": 0, "disagree": 0, "too_close_to_tell": 1}, "mean_difference": -0.015, "mean_absolute_difference_as_percent_of_the_mean_size": 11.9, "mean_absolute_difference_in_changes_between_members_as_percent_of_their_mean_size": null}}}]}